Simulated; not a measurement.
{"formula": "CsDySnI6", "space_group": "P312", "property": "band gap", "method": {"name": "HSE06, without phonons or spin–orbit coupling, but for the values that name the coupling", "program": "our DFT code", "known_error": "In our tests on six semiconductors with 4f electrons in the core, HSE06's gap was narrower than the measured one, mostly an edge of absorption, by 0.35 eV on average and by up to 0.6."}, "notes": ["HSE06's band edges were sought on its k-mesh, at points where the ground state's bands lie at or near their edges, and where its own levels pointed to a narrower gap. So a place that symmetry doesn't fix is usually taken from those bands, and is only rough.", "Real 4f levels can lie within the gap, and absorb light below it.", "Coordinates of k are in the reciprocal axes of the conventional cell.", "The remaining notes are on the crystal's structure and ground state.", "Dy is calculated as trivalent, with its 4f electrons held in the core, so their moment and levels are left out. Its PAW file is pslibrary's, regenerated with an added f projector that was set by agreement with VASP.", "The ground state's values with spin–orbit coupling are our DFT code's without it, plus the changes that VASP finds in r²SCAN, since our DFT code can't add it with our PAW files that hold 4f electrons in the core."], "caution": "The crystal's structure or ground state is in some doubt; see the notes after the results.", "values": {"band_gap_eV": 3.45, "gap_type": "direct", "valence_top_at": "near k = (0.66, −0.33, 0.27)", "conduction_bottom_at": "near k = (0.66, −0.33, 0.27)", "least_direct_gap_eV": 3.45, "band_gap_with_spin_orbit_eV": 3.19, "least_direct_gap_with_spin_orbit_eV": 3.19}, "structure": {"cell": {"a": 8.061, "c": 7.872}, "sites": [["Cs", "1a", 0, 0, 0], ["Dy", "1d", "1/3", "2/3", 0.5], ["Sn", "1f", "2/3", "1/3", 0.5], ["I", "6l", 0.0128, 0.3882, 0.2713]], "relaxed_in": "r²SCAN+rVV10", "starting_structure": "a calculated one from the Alexandria database"}, "ground_state": {"method": "r²SCAN+rVV10", "program": "our DFT code", "energy_above_hull_meV_per_atom": 45, "band_gap_eV": 3.0, "band_gap_with_spin_orbit_eV": 2.75, "magnetic_order_without_4f_moments": "none"}, "notes_on_the_results": {"notes": ["The gap with spin–orbit coupling is HSE06's, less the 0.26 eV that the coupling takes from the gap in VASP's r²SCAN on this structure. That is only an estimate, and may be too wide, since VASP's band edges weren't searched for. The least direct gap with it is estimated in the same way. The coupling can't be added in our DFT code, since our PAW files with 4f electrons in the core are only scalar-relativistic.", "The remaining notes are on the crystal's structure and ground state.", "The ground state's band edges weren't searched for again with spin–orbit coupling, so its gap with that may be too wide."]}, "run_times": {"this_property": ["Our DFT code, HSE06 single point with band energies (9 atoms, 3×3×3 k-mesh, bands at 5 k-points): 2.5 min on 16 vCPUs (Intel Xeon)."]}}